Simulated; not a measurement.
{"formula": "Hf4Zn2In5", "space_group": "P2/m", "property": "Bader charges", "method": {"name": "r²SCAN, with Bader's analysis of the density", "program": "our DFT code", "known_error": "In our tests on over 100 crystals, our DFT code's and VASP's mean charges of an element differed by 0.01 e in the median, and by about 0.3 e at most, in perchlorates, where our DFT code's match a calculation with all the electrons."}, "notes": ["Sites are numbered by element in the order of the structure's list, and are given only where an element's atoms differ by 0.05 e or more.", "A Bader charge is not an oxidation state: in a salt it's usually smaller, and in an alloy it also counts how the atoms share the space.", "Our own script averages the atoms' charges, and gives any maximum of the density on a bond between two like atoms of a non-metal or metalloid to those atoms.", "Electrons between the atoms, as in an electride, count as an atom's unless the density has a maximum there.", "The values leave out spin–orbit coupling."], "values": {"mean_charges_e": {"Hf": 1.07, "Zn": -0.76, "In": -0.55}, "charges_of_unlike_sites_e": {"Hf1": 1.1, "Hf2": 1.04, "In1": -0.49, "In2": -0.55, "In3": -0.58}, "mean_basin_volumes_Å3": {"Hf": 17.4, "Zn": 17.5, "In": 23.9}}, "structure": {"cell": {"a": 7.466, "b": 3.161, "c": 9.523, "beta": 94.89}, "sites": [["Hf", "2m", 0.2476, 0, 0.5573], ["Hf", "2m", 0.3313, 0, 0.1264], ["Zn", "2n", 0.4361, 0.5, 0.3704], ["In", "1b", 0, 0.5, 0], ["In", "2n", 0.0608, 0.5, 0.3117], ["In", "2n", 0.3214, 0.5, 0.8404]], "relaxed_in": "r²SCAN", "starting_structure": "a calculated one from the Alexandria database"}, "ground_state": {"method": "r²SCAN", "program": "our DFT code", "energy_above_hull_meV_per_atom": 12, "magnetic_order": "none"}, "run_times": {"this_property": ["Our DFT code, r²SCAN single point with Bader charges (11 atoms, 400 k-points): 30 s on 16 vCPUs (Intel Xeon)."]}}